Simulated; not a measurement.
{"formula": "MgInGaF6", "space_group": "P312", "property": "Raman spectrum", "method": {"name": "harmonic modes at Γ, from force constants, Born charges and Raman tensors by perturbation theory in r²SCAN, with Placzek's formula for a powder's areas at 532 nm and 300 K, off resonance", "program": "The DFT code, with our own scripts for the modes, their symmetries and their areas", "known_error": "In our tests on 40 insulators, half of 110 measured Raman lines were met within 1.4%, and nine in ten within 7%; the line of largest area was the one that is measured strongest in 8 of 10 crystals (whose spectra we took from memory), and no efficiency was set against a measured one."}, "notes": ["Strongest means of largest area. Widths aren't calculated, and a narrow line may stand taller.", "Only a few kinds of bond are examined in naming a mode's motion, so it may also stretch others.", "Stability away from Γ wasn't calculated.", "The remaining notes are on the crystal's structure and ground state.", "The gap of a halide in r²SCAN is typically 25 to 35% too narrow, by our tests."], "structure": {"cell": {"a": 5.213, "c": 5.99}, "sites": [["Mg", "1a", 0, 0, 0], ["In", "1d", "1/3", "2/3", 0.5], ["Ga", "1e", "2/3", "1/3", 0], ["F", "6l", 0.3464, 0.0515, 0.823]], "relaxed_in": "r²SCAN", "starting_structure": "a calculated one from the Alexandria database"}, "values": {"lines_allowed_by_symmetry": 11, "strongest_line_cm-1": 519, "strongest_line_percent_of_area": 60, "strongest_line_efficiency_1e-9_per_cm_per_sr": 69, "total_efficiency_1e-9_per_cm_per_sr": 110, "lines": [{"frequency_cm-1": 53, "symmetry": "E", "area_percent_of_strongest": 5, "kinetic_energy_and_motion": "In 64%, F 21%"}, {"frequency_cm-1": 132, "symmetry": "E", "area_percent_of_strongest": 5, "kinetic_energy_and_motion": "F 99%"}, {"frequency_cm-1": 189, "symmetry": "A1", "area_percent_of_strongest": 15, "kinetic_energy_and_motion": "F 100%"}, {"frequency_cm-1": 223, "symmetry": "E", "area_percent_of_strongest": "<1", "kinetic_energy_and_motion": "F 90%"}, {"frequency_cm-1": 286, "symmetry": "E", "area_percent_of_strongest": "<1", "kinetic_energy_and_motion": "F 84%, Ga 16%"}, {"frequency_cm-1": 329, "symmetry": "E", "area_percent_of_strongest": 2, "kinetic_energy_and_motion": "F 47%, Mg 29%, Ga 24%"}, {"frequency_cm-1": 349, "symmetry": "E", "area_percent_of_strongest": 3, "kinetic_energy_and_motion": "F 99%; stretches Ga–F"}, {"frequency_cm-1": 419, "symmetry": "A1", "area_percent_of_strongest": 19, "kinetic_energy_and_motion": "F 100%; stretches Mg–F"}, {"frequency_cm-1": 423, "symmetry": "E", "area_percent_of_strongest": "<1", "kinetic_energy_and_motion": "F 48%, Mg 48%; stretches Mg–F"}, {"frequency_cm-1": 491, "symmetry": "E", "area_percent_of_strongest": 13, "kinetic_energy_and_motion": "F 76%, Ga 15%; stretches Ga–F"}, {"frequency_cm-1": 519, "symmetry": "A1", "area_percent_of_strongest": 100, "kinetic_energy_and_motion": "F 100%; stretches Ga–F"}], "optical_modes_by_where_symmetry_allows_them": {"Raman": "3A1", "infrared": "5A2", "Raman and infrared": "8E"}, "mean_electronic_permittivity": 2.43}, "ground_state": {"method": "r²SCAN", "program": "dft", "energy_above_hull_meV_per_atom": 34, "magnetic_order": "none"}, "notes_on_the_results": {"notes": ["In the vibration at 519 cm⁻¹, with the largest move of an atom taken as 0.1 Å, the first-order changes of length include +0.10 Å for Ga–F (1.90 Å long).", "Polar modes are given at their transverse frequencies, with only the Raman area that is scattered within about 15 cm⁻¹ of those. Their longitudinal and oblique waves scatter at other frequencies, up to 559 cm⁻¹, and are left out of the lines, the total and the shares."]}, "run_times": {"this_property": ["r²SCAN DFPT Γ-point phonons, permittivity and Born charges with their ground state (9 atoms, 81 k-points, further k-points of its own for the field's response): 20 s on 16 vCPUs (AMD EPYC).", "r²SCAN DFPT Raman tensors and χ⁽²⁾ with their ground state (9 atoms, 3×3×3 k-mesh, 180-point k-mesh for the density and further k-points of its own for the field's response): 27 s on 16 vCPUs (AMD EPYC).", "Together these used 13 vCPU-minutes."]}}